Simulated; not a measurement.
{"step": "Hhfac* → hfac* + H*", "abbreviations": {"Hhfac": "hexafluoroacetylacetone (enol), C5H2O2F6", "hfac": "hexafluoroacetylacetonate, C5HO2F6"}, "face": "Ru(0001)", "about": "Part of a network of reactions for the thermal atomic layer deposition of Ru on itself. The slab was cut from the crystal at rev-vdW-DF2's lattice (a = 2.711, c = 4.276 Å), and is 6.4 Å thick, with its lowest 50% of atoms held. In rev-vdW-DF2's tests of this slab with Cl, CO and an adatom, a finer k-mesh than the energies' moved an energy of adsorption by up to 0.01 eV (0.5%), a wider cell (where the site was the same) by 0.01 eV (0.6%), and more held layers by 0.07 eV (3.3%), where the percentages are of those energies' mean size.", "method": "Plane-wave PAW DFT in our DFT code. rev-vdW-DF2 made the structures and vibrations, from starts that learned potentials proposed, and r²SCAN+rVV10, optB88-vdW and RPBE are single points on those structures. optB88-vdW is close kin to rev-vdW-DF2, so their agreement shows little, and RPBE has no dispersion, so it binds large fragments too weakly. A star marks what is adsorbed. Each fragment is alone in its cell on a clean face, where a film that grows is crowded and rough. Energies are electronic, with no zero-point energy unless they say so. The slab is Ru100, with its lowest 50 atoms held, in a cell of 1.59 nm² by 25 Å, with a dipole correction. Its k-mesh is 2×2 shifted for structures and 3×3 shifted for energies, which are extrapolated from a Gaussian smearing of 0.2 eV. Each energy had a search for lower electronic states. rev-vdW-DF2's also tested for a magnet, and the other methods have spin only where it found one. Wavenumbers are with the slab held still, so by the reduced mass the stretch of a bond to one of its atoms is too low, by up to about half where that atom is much the lighter. Reactants and products are each at their lowest found, and apart, from runs that aren't among those timed here. Free molecules and solids were relaxed in rev-vdW-DF2 too, in cells and meshes of their own, and each method has one cutoff for them and the slab. Atoms count as bonded within 1.22 times the sum of their covalent radii plus 0.1 Å, and hollows of different stacking aren't told apart.", "search": "The learned potential PET-MAD began 18 scans and 40 guesses with the bonds half made, and refined the lowest, which it also tried at 24 other places. Another learned potential climbed from 32 copies of the lowest tops. DFT tried 3 of the lowest paths, and a lower one may exist. Moves between sites and conformers are taken to be faster than the step. One calculator jumped between all these structures, which is the likely cause of any warning on its trajectory's energy.", "known_errors": ["Against 15 barriers of small molecules on Ru, Rh, Ir and NiAl, derived from measurements (three are those of functionals that match molecular beams, one of them RPBE), the mean absolute error was 0.41 eV (46% of the mean size) in rev-vdW-DF2, 0.50 (55%) in r²SCAN+rVV10, 0.35 (39%) in optB88-vdW and 0.16 (18%) in RPBE. On average rev-vdW-DF2 put the 7 from the gas 0.56 eV (77%) too low, the 5 splittings on the surface 0.29 eV (31%) too low and the 3 recombinations 0.28 eV (22%) too high. In rev-vdW-DF2, 29 differences between them of over 0.2 eV (0.87 on average) were 58% off, and 86% had the right sign. So rev-vdW-DF2 missed our pass mark (0.2 eV and 25%, with differences under 50% off and 85% right in sign). RPBE met it. Trends between faces are barely tested. No measured case had a halogen, a precursor or a large ligand, or was on Mo or a silicide.", "A random 162 steps were searched again on PET-MAD alone, about three times as hard and from another seed. In rev-vdW-DF2 its top was over 0.1 eV lower (about 14% of a typical barrier) in 24, and that much higher in 11. Only 10 of the lower ones were converged saddles that lead to the products, and those were at most 0.5 eV lower.", "As a test of the program alone, VASP made r²SCAN+rVV10 single points on the same structures for 1099 steps of smaller fragments without spin. Its barriers differed from our DFT code's by a mean 0.004 eV (0.6% of their mean size), and by at most 0.03."], "outcome": "The top is a saddle that was converged on DFT's forces, with a negative curvature along its mode. DFT relaxations from its two sides gave the structures before and after it. Those could stop at 0.05 eV/Å, so either may be a shelf and no true minimum.", "top_above_the_reactants_eV": {"rev-vdW-DF2": 0.73, "r²SCAN+rVV10": 0.79, "optB88-vdW": 0.78, "RPBE": 0.79, "range": "0.06 eV, 8% of their mean size (0.06 eV without RPBE)"}, "top_above_the_free_molecule_eV": {"rev-vdW-DF2": -1.54, "r²SCAN+rVV10": -2.06, "optB88-vdW": -1.51, "RPBE": 0.67, "range": "2.73 eV, 189% of their mean size (0.55 eV without RPBE)", "signs": "differ, but only by RPBE's"}, "reaction_energy_eV": {"rev-vdW-DF2": -0.47, "r²SCAN+rVV10": -0.55, "optB88-vdW": -0.43, "RPBE": -0.37, "range": "0.18 eV, 40% of their mean size (0.12 eV without RPBE)", "signs": "agree"}, "rates": {"about": "By transition-state theory, at kT/h over the highest in free energy of the top and the two sides, with no tunnelling, diffusion or count of equivalent paths. Where two fragments meet, a constant is per site, and is to be multiplied by both coverages. The adsorbate's atoms vibrate harmonically on a rigid slab, with imaginary modes and those under 50 cm⁻¹ raised to that, which understates the entropy of what is loosely bound.", "°C": [200, 300, 400], "forward": {"rev-vdW-DF2_zero_point_change_to_the_top_eV": -0.19, "rev-vdW-DF2_prefactor_over_the_top_at_300_°C_per_s": "6.9e+12", "log10_rate_constant_per_s": {"rev-vdW-DF2": [7.0, 8.1, 8.8], "r²SCAN+rVV10": [6.3, 7.5, 8.4], "optB88-vdW": [6.4, 7.6, 8.4], "RPBE": [6.3, 7.5, 8.4], "range": [0.7, 0.6, 0.4], "range_without_RPBE": [0.7, 0.6, 0.4]}}, "backward": {"rev-vdW-DF2_zero_point_change_to_the_top_eV": -0.05, "rev-vdW-DF2_prefactor_over_the_top_at_300_°C_per_s": "7.4e+12", "log10_rate_constant_per_s": {"rev-vdW-DF2": [0.6, 2.8, 4.3], "r²SCAN+rVV10": [-0.9, 1.5, 3.3], "optB88-vdW": [0.5, 2.7, 4.2], "RPBE": [1.0, 3.1, 4.6], "range": [1.9, 1.6, 1.3], "range_without_RPBE": [1.5, 1.3, 1.0]}}, "from_the_gas": {"about": "Of an ideal gas that is trapped at every collision, and then either leaves or takes this step, on 15 sites a nm².", "collisions_per_site_and_s_at_10_Pa": [5600.0, 5100.0, 4700.0], "log10_chance_per_collision": {"rev-vdW-DF2": [0.0, 0.0, 0.0], "r²SCAN+rVV10": [0.0, 0.0, 0.0], "optB88-vdW": [0.0, 0.0, 0.0], "RPBE": [-12.0, -10.9, -10.2], "range": [12.0, 10.9, 10.2], "range_without_RPBE": [0.0, 0.0, 0.0]}}}, "in_rev-vdW-DF2": {"apart": {"Hhfac*": "O to 1 Ru (×2); C to 1 Ru (×3)", "H*": "H to 3 Ru", "hfac*": "O to 2 Ru (×2); C to 1 Ru (×2); C to 2 Ru"}, "along_the_path": {"before": {"eV_against_the_top_on_the_structures_mesh": -0.71, "parting_O6–H7_Å": 0.99, "bonded": "O to 2 Ru; C to 1 Ru (×3); O to 1 Ru"}, "top": {"eV_against_the_top_on_the_structures_mesh": 0.0, "parting_O6–H7_Å": 1.34, "bonded": "O to 2 Ru; C to 1 Ru (×3); O to 1 Ru; H to 2 Ru"}, "after": {"eV_against_the_top_on_the_structures_mesh": -0.96, "parting_O6–H7_Å": 3.39, "bonded": "O to 2 Ru; C to 1 Ru (×3); O to 1 Ru; H to 3 Ru"}}, "at_the_top": {"bonds_to_the_slab_Å": {"O1–Ru(s)": [2.12, 2.2], "C2–Ru(s)": [2.14], "C3–Ru(s)": [2.25], "C5–Ru(s)": [2.22], "O6–Ru(s)": [2.14], "H7–Ru(s)": [1.98, 2.01]}, "own_bonds_Å": {"O1–C2": 1.42, "C2–C3": 1.5, "C3–C5": 1.43, "C5–O6": 1.38, "C5–C8": 1.51, "C8–F9": 1.35, "C8–F10": 1.38, "C8–F11": 1.35, "C2–C12": 1.54, "C12–F13": 1.35, "C12–F14": 1.36, "C12–F15": 1.36}, "bader_charge_e": -1.23, "bader_charges_e": {"O1": -0.94, "C2": 0.37, "C3": -0.11, "C5": 0.44, "O6": -0.96, "C8": 1.73, "F9": -0.64, "F10": -0.63, "F11": -0.61, "C12": 1.73, "F13": -0.63, "F14": -0.62, "F15": -0.64}, "work_function_eV": {"clean": 5.29, "with_it": 5.53}, "d_band_centre_of_the_bonded_atoms_when_clean_eV": -1.46, "largest_move_of_a_slab_atom_Å": 0.19, "wavenumbers_cm-1": "1292i 44 58 59 69 73 84 128 163 188 216 234 257 319 340 381 393 421 438 479 494 507 538 562 591 651 679 687 757 765 841 874 951 982 1026 1030 1048 1072 1107 1118 1188 1203 1231 1386 3030", "structure_Å": "O1 0.00 0.00 1.72; C2 0.17 -1.38 2.00; C3 1.63 -1.70 2.18; H4 2.23 -0.95 2.70; C5 2.10 -3.05 2.17; O6 1.22 -4.11 2.06; H7 0.18 -3.60 1.38; C8 3.26 -3.43 3.07; F9 4.18 -2.44 3.18; F10 3.92 -4.54 2.59; F11 2.84 -3.74 4.31; C12 -0.74 -1.71 3.19; F13 -0.73 -3.01 3.54; F14 -0.35 -1.00 4.28; F15 -2.03 -1.36 2.94; Ru(s) -1.42 0.18 0.05; Ru(s) 1.19 0.22 -0.01; Ru(s) -0.18 -2.19 0.05; Ru(s) 2.58 -2.17 0.19; Ru(s) 1.25 -4.56 -0.03"}}, "notes": ["Whatever has over nine atoms other than H is in a wider cell than the rest. Each energy is taken against its own cell's clean slab.", "No barrier was sought between the gas and its adsorbed state."], "run_times": ["a search for a fragment's poses with the learned potential PET-MAD (115 atoms): 1,363 s on 16 vCPUs (Intel Xeon).", "a search for a step's saddles with the learned potential PET-MAD (115 atoms): 874 s on 16 vCPUs (AMD EPYC).", "rev-vdW-DF2 search for a saddle and its ends in our DFT code, with the learned potential PET-MAD choosing the steps (115 atoms): 3,623 s on 16 vCPUs (Intel Xeon).", "rev-vdW-DF2 relaxation of a slab in our DFT code (100 atoms): 82 s on 16 vCPUs (AMD EPYC).", "rev-vdW-DF2 single point on a slab in our DFT code, with a search for lower electronic states, 2 runs (100 atoms): 47 to 779 s each on 16 vCPUs (AMD EPYC).", "r²SCAN+rVV10 single point on a slab in our DFT code, with a search for lower electronic states, 2 runs (100 to 115 atoms): 266 to 904 s each on 16 vCPUs (AMD EPYC, Intel Xeon).", "optB88-vdW single point on a slab in our DFT code, with a search for lower electronic states, 2 runs (100 to 115 atoms): 78 to 252 s each on 16 vCPUs (AMD EPYC, Intel Xeon).", "RPBE single point on a slab in our DFT code, with a search for lower electronic states, 2 runs (100 to 115 atoms): 54 to 101 s each on 16 vCPUs (AMD EPYC).", "searches for saddles and their ends with a learned potential, and not DFT (115 atoms): 20 s on one shared H100.", "a run of our DFT code that needed more memory (115 atoms): 1,142 s on 16 vCPUs (Intel Xeon).", "rev-vdW-DF2 single point on a slab in our DFT code, with a search for lower electronic states (115 atoms): 566 s on 32 vCPUs (Intel Xeon).", "rev-vdW-DF2 force constants of an adsorbate by finite differences in our DFT code, 3 runs (115 atoms): 1,115 to 2,392 s each on 16 vCPUs (AMD EPYC, Intel Xeon)."]}